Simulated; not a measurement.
{"step": "Ru(C6H6)(chd)* → Ru(cyclo[CH2CHCHCHCHCH])(C6H6)* + H*", "covered_by": "NH*, 12 in the cell, or 7.5 a nm²", "abbreviations": {"chd": "1,3-cyclohexadiene, C6H8", "C6H6": "benzene, C6H6"}, "face": "Ru(0001)", "about": "Part of a network of reactions for the thermal atomic layer deposition of Ru on itself. The slab was cut from the crystal at rev-vdW-DF2's lattice (a = 2.711, c = 4.276 Å), and is 6.4 Å thick, with its lowest 50% of atoms held. In rev-vdW-DF2's tests of this slab with Cl, CO and an adatom, a finer k-mesh than the energies' moved an energy of adsorption by up to 0.01 eV (0.5%), a wider cell (where the site was the same) by 0.01 eV (0.6%), and more held layers by 0.07 eV (3.3%), where the percentages are of those energies' mean size.", "method": "Plane-wave PAW DFT in our DFT code. rev-vdW-DF2 made the structures and vibrations, from starts that learned potentials proposed, and r²SCAN+rVV10, optB88-vdW and RPBE are single points on those structures. optB88-vdW is close kin to rev-vdW-DF2, so their agreement shows little. RPBE has no dispersion, so it binds large fragments too weakly, to the slab and to each other. A star marks what is adsorbed. Energies are electronic, with no zero-point energy unless they say so. PET-MAD ran with D3 dispersion. The slab is Ru100, with its lowest 50 atoms held, in a cell of 1.59 nm² by 27.5 Å, with a dipole correction. Its k-mesh is 2×2 shifted for structures and 3×3 shifted for energies, which are extrapolated from a Gaussian smearing of 0.2 eV. Each energy had a search for lower electronic states. rev-vdW-DF2's also tested for a magnet, and the other methods have spin only where it found one. In a bond or a structure the slab's atoms are marked (s) and the layer's (l), and z is from the slab's highest atom under the layer alone. Atoms count as bonded within 1.22 times the sum of their covalent radii plus 0.1 Å, and hollows of different stacking aren't told apart. Wavenumbers are with the slab held still, so by the reduced mass the stretch of a bond to one of its atoms is too low, by up to about half where that atom is much the lighter. The layer is held still too, so the stretch of a heavy atom's bond to one of its light atoms can be several times too low. The layer's copies are spectators, and whatever the equation names is added to them. Every structure has that same count, which stay whole on the slab but are arranged anew, and its energy is taken against the layer alone, as its own search arranged it, which needn't be the lowest way. What is added can squeeze the spectators into the rest of a small cell, which can cost more than on a wide face at this coverage. Only a metal atom that is added, bare or in a complex, may bond to spectators, and not if one of its ligands is their like. Any other bond to one counts as another species, and so as another step. Whether such a layer would form, or last at a process's temperature, isn't tested here. Each reactant and product is at its lowest found, in a cell of its own with the whole layer. But Ru(C6H6)(chd)* was sought by landing the free molecule, so a lower form may lie behind a barrier. A path may pass through such a form, and the values still count from the given one.", "the_layer_alone_in_rev-vdW-DF2": {"copies_by_their_bonds": {"N to 3 Ru": 12}}, "search": "The learned potential PET-MAD began 18 scans and 40 guesses with the bonds half made, tried tops in 64 further arrangements of the spectators, and refined the lowest. DFT tried 4 of its lowest paths, and a lower one may exist. Moves between sites, of the spectators too, are taken to be faster than the step.", "known_errors": ["Against 15 barriers of small molecules on Ru, Rh, Ir and NiAl, derived from measurements (three are those of functionals that match molecular beams, one of them RPBE), the mean absolute error was 0.41 eV (46% of the mean size) in rev-vdW-DF2, 0.50 (55%) in r²SCAN+rVV10, 0.35 (39%) in optB88-vdW and 0.16 (18%) in RPBE. On average rev-vdW-DF2 put the 7 from the gas 0.56 eV (77%) too low, the 5 splittings on the surface 0.29 eV (31%) too low and the 3 recombinations 0.28 eV (22%) too high. In rev-vdW-DF2, 29 differences between them of over 0.2 eV (0.87 on average) were 58% off, and 86% had the right sign. So rev-vdW-DF2 missed our pass mark (0.2 eV and 25%, with differences under 50% off and 85% right in sign). RPBE met it. Trends between faces are barely tested. No measured case had a halogen, a precursor or a large ligand, or was on Mo or a silicide.", "In all 26 whole reactions that were checked against tabulated enthalpies (of metal halides, carbonyls and RuO₄), all four methods put the way from the gaseous precursor to the film too far uphill, by a mean 1.6 to 1.9 eV a molecule (47% to 57% of the mean size). Their spread doesn't show this error, and how it's shared among the steps is unknown.", "That check is of clean faces. Among spectators only two values were checked, water's binding among O on Ru and CO's barrier to burning among O on Rh (with 0.44 of a layer, against the measured 0.5), and the mean absolute error was 0.18 eV (20% of the mean size) in rev-vdW-DF2, 0.33 (37%) in r²SCAN+rVV10, 0.18 (21%) in optB88-vdW and 0.27 (30%) in RPBE. These are too few for a pass.", "A lower arrangement may exist. A fragment that is no step's reactant has seldom had such a start.", "Of 161 random states and tops on covered faces, a search twice as long from another seed found one lower by over 0.1 eV for 29 (18%), by 1.12 eV at most, and only a higher one for 25. It found one for 1 of the 2 that had none.", "In 14 random cases with no spin in the narrower cells, VASP's r²SCAN+rVV10 gave the saddles' heights over their two ends within 0.008 eV of this program's on average (1.0% of their mean size), and 0.04 eV at worst."], "outcome": "The top is a saddle that was converged on DFT's forces, with a negative curvature along its mode. DFT relaxations from its two sides gave the structures before and after it. Those could stop at 0.05 eV/Å, so either may be a shelf and no true minimum.", "top_above_the_reactants_eV": {"covered": {"rev-vdW-DF2": 0.88, "r²SCAN+rVV10": 0.85, "optB88-vdW": 1.03, "RPBE": 1.48, "range": "0.63 eV, 59% of their mean size (0.18 eV without RPBE)"}, "clean": {"r²SCAN+rVV10": 1.35, "optB88-vdW": 1.15, "RPBE": 0.96}}, "top_above_the_free_molecule_eV": {"covered": {"rev-vdW-DF2": 0.04, "r²SCAN+rVV10": -0.24, "optB88-vdW": -0.02, "RPBE": 1.8, "range": "2.04 eV, 389% of their mean size (0.28 eV without RPBE)", "signs": "differ"}, "clean": {"r²SCAN+rVV10": -0.8, "RPBE": 1.16}}, "rise_of_the_top_from_the_clean_face_eV": {"r²SCAN+rVV10": 0.56, "optB88-vdW": 0.49, "RPBE": 0.65, "signs": "agree"}, "rates": {"about": "By transition-state theory, at kT/h over the highest in free energy of the top and the two sides, with no tunnelling, diffusion or count of equivalent paths. Where two fragments meet, a constant is per site, and is to be multiplied by both coverages. The adsorbate's atoms vibrate harmonically on a rigid slab, with imaginary modes and those under 50 cm⁻¹ raised to that, which understates the entropy of what is loosely bound. They leave out the layer's own vibrations and the entropy of its arrangements. The products apart have no energy here, so no rise to them is counted.", "°C": [200, 300, 400], "forward": {"rev-vdW-DF2_zero_point_change_to_the_top_eV": -0.2, "rev-vdW-DF2_prefactor_over_the_top_at_300_°C_per_s": "1.9e+12", "log10_rate_constant_per_s": {"rev-vdW-DF2": [5.0, 6.3, 7.3], "r²SCAN+rVV10": [5.2, 6.5, 7.5], "optB88-vdW": [3.4, 5.0, 6.1], "RPBE": [-1.5, 1.0, 2.7], "range": [6.7, 5.5, 4.8], "range_without_RPBE": [1.8, 1.5, 1.4]}}, "from_the_gas": {"about": "Of an ideal gas that is trapped at every collision, and then either leaves or takes this step, on 15 sites a nm². It assumes a free way to where the path begins, which may be a ready hole in the layer, so the real chance may be orders of magnitude lower.", "collisions_per_site_and_s_at_10_Pa": [5000.0, 4600.0, 4200.0], "log10_chance_per_collision_if_the_way_in_is_free": {"rev-vdW-DF2": [-4.4, -4.5, -4.4], "r²SCAN+rVV10": [-1.4, -1.9, -2.3], "optB88-vdW": [-3.8, -4.0, -4.0], "RPBE": [-23.2, -19.9, -17.6], "range": [21.8, 18.0, 15.3], "range_without_RPBE": [3.0, 2.6, 2.1]}}}, "in_rev-vdW-DF2": {"apart": {"Ru(C6H6)(chd)*": "it lies clear of the slab"}, "along_the_path": {"before": {"eV_against_the_top_on_the_structures_mesh": -0.72, "parting_C8–H9_Å": 1.13, "bonded": "no bond to the slab"}, "top": {"eV_against_the_top_on_the_structures_mesh": 0.0, "parting_C8–H9_Å": 1.62, "bonded": "C to 1 Ru; H to 1 Ru"}, "after": {"eV_against_the_top_on_the_structures_mesh": -0.52, "parting_C8–H9_Å": 2.56, "bonded": "C to 1 Ru; H to 3 Ru"}}, "at_the_top": {"bonds_to_the_slab_Å": {"C8–Ru(s)": [2.38], "H9–Ru(s)": [1.68]}, "own_bonds_Å": {"Ru1–C2": 2.13, "Ru1–C4": 2.14, "C2–C4": 1.43, "Ru1–C6": 2.21, "C4–C6": 1.44, "C6–C8": 1.49, "C8–C11": 1.55, "Ru1–C14": 2.17, "C2–C14": 1.44, "C11–C14": 1.52, "Ru1–C16": 2.25, "Ru1–C18": 2.22, "C16–C18": 1.42, "Ru1–C20": 2.23, "C18–C20": 1.43, "Ru1–C22": 2.23, "C20–C22": 1.42, "Ru1–C24": 2.22, "C22–C24": 1.42, "Ru1–C26": 2.21, "C16–C26": 1.42, "C24–C26": 1.43}, "bader_charge_e": -0.17, "bader_charges_e": {"Ru1": 0.62, "C2": -0.13, "C4": -0.11, "C6": -0.13, "C8": -0.1, "C11": 0.06, "C14": -0.11, "C16": -0.07, "C18": -0.09, "C20": -0.09, "C22": -0.07, "C24": -0.09, "C26": -0.07}, "work_function_eV": {"the_layer_alone": 3.21, "with_it": 2.93}, "wavenumbers_cm-1": "930i 24 31 50 57 66 88 109 149 191 246 294 322 340 362 377 391 412 427 455 519 534 577 599 603 606 640 763 797 817 823 833 838 864 876 882 891 915 922 926 944 964 985 987 1000 1003 1018 1047 1087 1115 1118 1125 1132 1173 1240 1264 1296 1314 1352 1371 1394 1401 1416 1424 1430 1473 1483 1818 2735 2866 2925 2996 3009 3043 3055 3061 3074 3080 3086 3091 3097", "to_the_nearest_spectators_Å": ["H19–H(l) 2.15", "H19–H(l) 2.27", "H13–H(l) 2.46"], "structure_Å": "Ru1 0.00 0.00 4.65; C2 2.05 -0.23 4.13; H3 2.70 -0.91 4.70; C4 1.24 -0.70 3.05; H5 1.22 -1.74 2.73; C6 0.37 0.31 2.49; H7 -0.51 -0.06 1.92; C8 0.78 1.72 2.27; H9 1.93 2.20 1.23; H10 -0.10 2.37 2.23; C11 1.75 2.19 3.38; H12 2.76 2.40 2.98; H13 1.38 3.14 3.80; C14 1.83 1.15 4.48; H15 2.29 1.50 5.41; C16 -1.58 -1.54 5.10; H17 -1.76 -2.49 4.59; C18 -2.19 -0.35 4.63; H19 -2.84 -0.39 3.75; C20 -1.95 0.91 5.27; H21 -2.42 1.82 4.89; C22 -1.05 0.96 6.37; H23 -0.82 1.92 6.83; C24 -0.40 -0.22 6.83; H25 0.32 -0.17 7.64; C26 -0.65 -1.47 6.18; H27 -0.13 -2.37 6.51; Ru(s) 0.98 1.84 -0.11; H(l) -2.97 1.20 2.31; H(l) -3.09 -2.03 2.20; H(l) 1.09 5.00 2.21"}}, "notes": ["Ru(C6H6)(chd)* is bound differently on the clean face (C to 1 Ru (×3)), so the two faces' values are of unlike states.", "In RPBE the reactant lies above the free molecule at this structure, so barriers and rates from that state mean little there."], "doubts": ["The barrier to getting through the layer from the gas has no estimate here, and may be what limits this step."], "run_times": ["a search for a fragment's layers with the learned potential PET-MAD (162 atoms): 2,599 s on 16 vCPUs (AMD EPYC).", "anneals by molecular dynamics, and relaxations with a learned potential, and not DFT (124 atoms): 93 s on one shared H100.", "relaxations with a learned potential, and not DFT (124 atoms): 1 s on one shared H100.", "rev-vdW-DF2 relaxation of a slab in our DFT code, 4 runs (124 atoms): 105 to 121 s each on 16 vCPUs (AMD EPYC).", "rev-vdW-DF2 single point on a slab in our DFT code, with a search for lower electronic states, 4 runs (124 to 151 atoms): 66 to 1,003 s each on 16 vCPUs (AMD EPYC).", "a search for a fragment's poses with the learned potential PET-MAD (127 atoms): 364 s on 16 vCPUs (AMD EPYC).", "a search for a step's saddles with the learned potential PET-MAD, 2 runs (127 to 151 atoms): 2,531 to 3,067 s each on 16 vCPUs (AMD EPYC).", "a search for a fragment's poses among spectators with the learned potential PET-MAD (151 atoms): 615 s on 16 vCPUs (AMD EPYC).", "rev-vdW-DF2 search for a saddle and its ends in our DFT code, with the learned potential PET-MAD choosing the steps (151 atoms): 13,586 s on 16 vCPUs (AMD EPYC).", "r²SCAN+rVV10 single point on a slab in our DFT code, with a search for lower electronic states, 2 runs (124 to 151 atoms): 358 to 742 s each on 16 vCPUs (AMD EPYC).", "optB88-vdW single point on a slab in our DFT code, with a search for lower electronic states, 2 runs (124 to 151 atoms): 111 to 234 s each on 16 vCPUs (AMD EPYC).", "RPBE single point on a slab in our DFT code, with a search for lower electronic states, 2 runs (124 to 151 atoms): 78 to 185 s each on 16 vCPUs (AMD EPYC).", "rev-vdW-DF2 force constants of an adsorbate by finite differences in our DFT code, 5 runs (151 atoms): 1,481 to 2,138 s each on 16 vCPUs (AMD EPYC, Intel Xeon)."]}